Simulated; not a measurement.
{"series": "Permittivity and gap: rutile TiO₂, as a (111) film strained towards the lattice of RhO₂", "what_changes": "the share of the misfit", "about": "These values are gathered from the members' own records, and the series may have further members that aren't given here. A pair of members is compared in the methods that have both. The methods disagree on it if two put it in opposite orders, each by more than any stated margin, and it's otherwise too close to tell if one is within that margin. Signs are counted likewise. A percentage is null where the mean size is within the margin. Agreement between methods doesn't show that they're right.", "quantities": [{"methods_and_checks": ["DFT in VASP at 0 K, in small ordered cells, from structures that the learned potential PET-MAD proposed. Each functional has its own relaxations. A ferroelectric cell's permittivity is that of one frozen domain. So a dopant or strain that makes it more polar can lower it here, and yet raise it at room temperature, by bringing the Curie point nearer. No such permittivity has a check against measurements. Of the checks against measurements that bear on such cells, r²SCAN+rVV10 passed 1 and missed 3, as the members' records say. Undoped rutile TiO₂ is much too soft here. Its permittivity in r²SCAN+rVV10 is about 270 along a and 440 along c, against a measured 90 and 167 at room temperature, and 115 and 251 at 4 K (Samara and Peercy). So it probably turns polar too readily with strain or dopants. In PBEsol even the stress-free crystal distorts, by its vibration at (½, ½, ¼), which the real one doesn't."], "members": [{"member": "0%", "note": "Its own record lists a doubt.", "PBEsol": 1.7, "LDA": 3.7}, {"member": "25%", "note": "Its own record lists a doubt.", "PBEsol": 2.2, "LDA": 3.4}, {"member": "50%", "note": "Its own record lists a doubt.", "PBEsol": 2.6, "LDA": 3.1}, {"member": "100%", "note": "In PBEsol a direction is too flat to resolve, so the value may be as low as 0. Its own record lists a doubt.", "PBEsol": 2.1, "LDA": 3.4}]}, {"methods_and_checks": ["DFT in VASP at 0 K, in small ordered cells, from structures that the learned potential PET-MAD proposed. Each functional has its own relaxations. A ferroelectric cell's permittivity is that of one frozen domain. So a dopant or strain that makes it more polar can lower it here, and yet raise it at room temperature, by bringing the Curie point nearer. No such permittivity has a check against measurements. Of the checks against measurements that bear on such cells, r²SCAN+rVV10 passed 1 and missed 3, as the members' records say. Undoped rutile TiO₂ is much too soft here. Its permittivity in r²SCAN+rVV10 is about 270 along a and 440 along c, against a measured 90 and 167 at room temperature, and 115 and 251 at 4 K (Samara and Peercy). So it probably turns polar too readily with strain or dopants. In PBEsol even the stress-free crystal distorts, by its vibration at (½, ½, ¼), which the real one doesn't."], "members": [{"member": "0%", "note": "Its own record lists a doubt.", "PBEsol": 2.1, "LDA": 4.1}, {"member": "25%", "note": "Its own record lists a doubt.", "PBEsol": 2.7, "LDA": 4.0}, {"member": "50%", "note": "Its own record lists a doubt.", "PBEsol": 3.4, "LDA": 3.7}, {"member": "100%", "note": "In PBEsol a direction is too flat to resolve, so the value may be as low as 0. Its own record lists a doubt.", "PBEsol": 2.9, "LDA": 4.2}]}, {"quantity": "the permittivity between fields of ±1 MV/cm normal to the film", "methods_and_checks": ["DFT in VASP at 0 K, in small ordered cells, from structures that the learned potential PET-MAD proposed. Each functional has its own relaxations. Of the checks against measurements that bear on such cells, r²SCAN+rVV10 passed none and missed 1, as the members' records say."], "members": [{"member": "0%", "note": "Its own record lists a doubt.", "PBEsol": 335.0, "LDA": 220.0}, {"member": "25%", "note": "Its own record lists a doubt.", "PBEsol": 337.0, "LDA": 226.0}, {"member": "50%", "note": "Its own record lists a doubt.", "PBEsol": 349.0, "LDA": 244.0}, {"member": "100%", "note": "Its own record lists a doubt.", "PBEsol": 397.0, "LDA": 312.0}], "agreement": {"margin": 9.4, "all methods": {"on_each_member's_sign": {"agree": 4, "disagree": 0}, "on_each_pair's_order": {"agree": 5, "disagree": 0, "too_close_to_tell": 1}}}}, {"quantity": "the gap, in eV", "methods_and_checks": ["DFT in VASP at 0 K, in small ordered cells, from structures that the learned potential PET-MAD proposed. Each functional has its own relaxations, but for the hybrids and any G₀W₀, which are on the r²SCAN+rVV10 structures. Of the checks against measurements that bear on such cells, HSE06 passed 1 and missed none, as the members' records say."], "members": [{"member": "0%", "note": "Its own record lists a doubt.", "PBEsol": 1.87, "LDA": 1.84, "HSE06": 3.4, "dielectric-dependent hybrid": 3.0}, {"member": "25%", "note": "Its own record lists a doubt.", "PBEsol": 1.87, "LDA": 1.84, "HSE06": 3.41, "dielectric-dependent hybrid": 3.01}, {"member": "50%", "note": "Its own record lists a doubt.", "PBEsol": 1.88, "LDA": 1.84, "HSE06": 3.42, "dielectric-dependent hybrid": 3.02}, {"member": "100%", "note": "Its own record lists a doubt.", "PBEsol": 1.9, "LDA": 1.86, "HSE06": 3.46, "dielectric-dependent hybrid": 3.07}], "agreement": {"margin": 0.02, "all methods": {"on_each_member's_sign": {"agree": 4, "disagree": 0}, "on_each_pair's_order": {"agree": 0, "disagree": 0, "too_close_to_tell": 6}}}}]}